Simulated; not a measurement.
{"formula": "Cd2(SeO3)F2", "space_group": "Pnma", "property": "Bader charges", "method": {"name": "r²SCAN, with Bader's analysis of the density", "program": "our DFT code", "known_error": "In our tests on over 100 crystals, our DFT code's and VASP's mean charges of an element differed by 0.01 e in the median, and by about 0.3 e at most, in perchlorates, where our DFT code's match a calculation with all the electrons."}, "notes": ["A Bader charge is not an oxidation state: in a salt it's usually smaller, and in an alloy it also counts how the atoms share the space.", "Our own script averages the atoms' charges, and gives any maximum of the density on a bond between two like atoms of a non-metal or metalloid to those atoms.", "The remaining notes are on the crystal's structure and ground state.", "The gap in r²SCAN is typically 20 to 30% too narrow, by our tests."], "values": {"mean_charges_e": {"Cd": 1.46, "Se": 2.1, "O": -1.15, "F": -0.78}, "mean_basin_volumes_Å3": {"Cd": 14.7, "Se": 16.4, "O": 15.1, "F": 14.6}}, "structure": {"cell": {"a": 7.857, "b": 10.605, "c": 5.765}, "sites": [["Cd", "8d", 0.0958, 0.0687, 0.2492], ["Se", "4c", 0.3243, 0.25, 0.8563], ["O", "4c", 0.1798, 0.25, 0.0823], ["O", "8d", 0.0499, 0.6256, 0.4288], ["F", "8d", 0.1564, 0.5522, 0.9361]], "relaxed_in": "r²SCAN", "starting_structure": "a measured one from the Crystallography Open Database"}, "ground_state": {"method": "r²SCAN", "program": "our DFT code", "energy_above_hull_meV_per_atom": 0, "magnetic_order": "none"}, "run_times": {"this_property": ["Our DFT code, r²SCAN single point with Bader charges (32 atoms, 90 k-points): 18 s on 16 vCPUs (AMD EPYC)."]}}